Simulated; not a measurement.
{"formula": "C15H7FO2", "space_group": "P-1", "property": "band gap", "method": {"name": "HSE06, without phonons or spin–orbit coupling, but for the values that name the coupling", "program": "dft", "known_error": ""}, "notes": ["HSE06's band edges were sought on its k-mesh, at points where the ground state's bands lie at or near their edges, and where its own levels pointed to a narrower gap. So a place that symmetry doesn't fix is usually taken from those bands, and is only rough.", "Coordinates of k are in the reciprocal axes of the conventional cell."], "values": {"band_gap_eV": 2.77, "gap_type": "indirect", "valence_top_at": "zone-boundary point k = (0.5, 0, −0.5)", "conduction_bottom_at": "near k = (0.24, 0.25, −0.01)", "least_direct_gap_eV": 2.82, "least_direct_gap_at": "zone-boundary point k = (0.5, 0.5, 0)", "band_gap_with_spin_orbit_eV": 2.77}, "structure": {"cell": {"a": 6.992, "b": 9.074, "c": 9.312, "alpha": 67.53, "beta": 88.64, "gamma": 67}, "sites": [["C", "2i", 0.1376, 0.131, 0.2721], ["C", "2i", 0.1534, 0.2385, 0.1209], ["C", "2i", 0.1697, 0.9586, 0.3114], ["C", "2i", 0.2001, 0.1687, 0.009], ["C", "2i", 0.2175, 0.8866, 0.2], ["C", "2i", 0.2252, 0.3904, 0.7398], ["C", "2i", 0.2301, 0.9949, 0.0532], ["C", "2i", 0.2329, 0.2304, 0.8435], ["C", "2i", 0.2644, 0.4117, 0.5869], ["C", "2i", 0.2812, 0.0907, 0.7943], ["C", "2i", 0.2819, 0.9383, 0.9282], ["C", "2i", 0.3048, 0.6548, 0.1132], ["C", "2i", 0.3101, 0.2758, 0.5383], ["C", "2i", 0.319, 0.1135, 0.6422], ["C", "2i", 0.3205, 0.7699, 0.9586], ["H", "2i", 0.1009, 0.1809, 0.3626], ["H", "2i", 0.1353, 0.3701, 0.0973], ["H", "2i", 0.1907, 0.4972, 0.7764], ["H", "2i", 0.2587, 0.536, 0.5039], ["H", "2i", 0.3388, 0.2988, 0.4183], ["H", "2i", 0.3555, 0.0067, 0.6052], ["H", "2i", 0.3678, 0.7097, 0.8758], ["O", "2i", 0.2509, 0.7195, 0.2304], ["O", "2i", 0.3342, 0.5031, 0.1523], ["F", "2i", 0.1592, 0.8583, 0.4585]], "relaxed_in": "r²SCAN+rVV10", "starting_structure": "a measured one from the Crystallography Open Database"}, "ground_state": {"method": "r²SCAN+rVV10", "program": "dft", "energy_above_hull_meV_per_atom": 262, "band_gap_eV": 2.13, "magnetic_order": "none"}, "notes_on_the_results": {"notes": ["Spin–orbit coupling doesn't change the gap in r²SCAN on this structure, and so is taken not to change HSE06's.", "The remaining notes are on the crystal's structure and ground state.", "Its volume ends 6% smaller than in the measured structure from which it began. The calculation leaves out thermal and zero-point expansion."]}, "run_times": {"this_property": ["HSE06 single point with band energies (50 atoms, 24 k-points, bands at 5 k-points): 24 s on 32 vCPUs (AMD EPYC).", "r²SCAN single point, 2 runs (50 atoms): 6 s (24 k-points) and 15 s (80 k-points) on 16 vCPUs (AMD EPYC).", "r²SCAN single point with band energies, 2 runs (50 atoms, 24 k-points): 15 s (bands at 59 k-points) and 19 s (bands at 108 k-points) on 16 vCPUs.", "r²SCAN+SOC single point with band energies (50 atoms, 24 k-points, with a search for the band edges over many further k-points): 33 s on 16 vCPUs (AMD EPYC).", "Together these used 36 vCPU-minutes.", "Of these, the runs added for a study of the band edges with spin–orbit coupling (methods run: r²SCAN, r²SCAN+SOC) used 23 vCPU-minutes.", "A calculation may also rest on runs that weren't added for it."]}}